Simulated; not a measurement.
{"formula": "Sc3Te2Se2", "space_group": "C2/m", "property": "orbital make-up of the electronic states", "method": {"name": "r²SCAN+rVV10, with Löwdin's projections of the states", "program": "our DFT code", "known_error": "In our tests on 61 crystals, our DFT code and VASP agreed within 0.05 eV on a centre and 1 point on a share nine times in ten, but another choice of orbitals often changes a share by 10 to 60% of itself, and typically moves a centre by 0.1 eV, or by 0.3 for an early metal's d and 0.7 for a metal's p."}, "notes": ["Our DFT code projects the states on free atoms' orbitals, made orthogonal by Löwdin's method, and our own script averages over energy, so counts and shares are approximate.", "A shell's centre is the mean energy of the middle 80% of its filled states, over all its element's atoms, and its marks are the means around their 10% and 90% points. Its count includes its share of the bonds, so a formally empty shell has one too.", "Energies are from the Fermi level, and states are counted down to −17 eV. A shell may have gaps between its marks, so its centre is a mean and needn't be a level. Weight in a distant band can pull a mark far out, and the centre too.", "Densities of states are of both spins, and are converged to about 5%, except beside narrow peaks and in dips. Those at the Fermi level are averaged over about 0.1 eV, so beside a steep edge they take in its tail.", "The rest of the states lies in shells that aren't named, such as most elements' outer s, or in no orbital, as between the atoms. Most metals' empty p shells aren't projected on, so their neighbours' counts and shares take in part of that weight.", "The d shell of Sc is wide enough to take in part of the neighbours' states, so its weight in the filled states and at the Fermi level can be too high.", "These states are calculated without spin–orbit coupling, which would split Se 4p and Te 5p."], "structure": {"cell": {"a": 13.585, "b": 4.021, "c": 6.792, "beta": 104.92}, "sites": [["Sc", "2a", 0, 0, 0], ["Sc", "4i", 0.2535, 0, 0.739], ["Te", "4i", 0.3851, 0, 0.1595], ["Se", "4i", 0.1361, 0, 0.359]], "relaxed_in": "r²SCAN+rVV10", "starting_structure": "a calculated one from the Alexandria database"}, "values": {"filled_shells": {"Sc 3d": {"electrons_per_atom": 1.8, "centre_eV": -3.49, "lower_mark_eV": null, "upper_mark_eV": -0.5}, "Te 5s": {"electrons_per_atom": 1.7, "centre_eV": -12.22, "lower_mark_eV": -12.5, "upper_mark_eV": -11.2}, "Te 5p": {"electrons_per_atom": 4.7, "centre_eV": -3.78, "lower_mark_eV": -5.4, "upper_mark_eV": -2.4}, "Se 4p": {"electrons_per_atom": 4.7, "centre_eV": -4.04, "lower_mark_eV": -5.5, "upper_mark_eV": -2.6}}, "states_at_the_fermi_level_per_eV_per_atom": 0.41, "mean_states_per_eV_per_atom_in_ranges_from_the_fermi_level": {"−1.5 to 0 eV": 0.096, "−0.3 to 0 eV": 0.32, "0 to 0.3 eV": 0.5, "0 to 1.5 eV": 1.15}, "shares_at_the_fermi_level_percent": {"Sc 3d": 86, "Te 5p": 4, "Se 4p": 4, "the rest": 5}, "states_at_the_fermi_level_per_eV_per_atom_of_its_element": {"Sc 3d": 0.82, "Te 5s": 0.003, "Te 5p": 0.063, "Se 4p": 0.061}}, "ground_state": {"method": "r²SCAN+rVV10", "program": "our DFT code", "energy_above_hull_meV_per_atom": 24, "magnetic_order": "none"}, "notes_on_the_results": {"notes": ["Part of Sc 3d lies far down, among the s bands, which pull its lower mark down to −8.4 eV, so that isn't given as a value.", "Within 1.5 eV of the Fermi level the density of states, per eV and atom and averaged over about 0.1 eV, is highest (2.28) at the upper end of that range. Unaveraged, it is under 0.002, as in a gap or a very light band, from about −1.38 to −0.73 eV.", "The remaining notes are on the crystal's structure and ground state.", "Another structure of this formula, one from Alexandria in space group C2/m too but with its atoms arranged differently, lies 8 meV per atom below the crystal."]}, "run_times": {"this_property": ["Our DFT code, r²SCAN+rVV10 single point with density of states (7 atoms, 486 k-points, 2,890-point k-mesh for the density of states): 45 s on 16 vCPUs (AMD EPYC)."]}}